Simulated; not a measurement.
{"formula": "Tb3WO6(BO3)", "space_group": "P6_3", "property": "spontaneous polarisation and its reversal", "method": {"name": "r²SCAN, by the Berry phase along a path from a relaxed non-polar structure, at 0 K", "program": "Our DFT code, with our own scripts for that structure, the path, the branch and the barrier", "known_error": "In our tests on 22 ferroelectric phases, the polarisation at 0 K was typically 28% from the one measured at finite temperature and usually too high, by half or more in all five with barriers under 5 meV per atom. At worst it was 6.6 times the measured one in SrBi₂Ta₂O₉ and 3.5 times in Sn₂P₂S₆, or 1.9 and 2.3 times other published values, which we took up only after seeing those misses. No measurement tests the barrier or the field."}, "notes": ["The polarisation is the change from the reference, a non-polar structure halfway to the reversed crystal, on the one branch that the Berry phase follows over 7 points of a path from there to the crystal, which are interpolated and not relaxed. It is the charge that this route carries, and one that moves other atoms, or turns whole molecules, can give another size or the opposite sign.", "The reference was relaxed with its symmetry held, and is given with its own axes, origin and order of sites.", "The reference is the top of the path. Another route could be easier.", "The ideal field comes from the path's steepest slope of the energy against the polarisation, with the whole crystal turning over at once. Real crystals switch at far lower fields, by moving the walls between domains, if they don't break down first.", "Of four far references that were found, DFT was given only the two that a learned potential, PET-OMat, chose after relaxing each itself. No value here is the potential's.", "References were sought only in the crystal's primitive cell. An antipolar order that needs a larger cell wasn't tried, and could lie far lower, even below the crystal.", "The tests that give the known error had no compound of Tb.", "The values leave out spin–orbit coupling.", "The remaining notes are on the crystal's structure and ground state.", "Tb is calculated as trivalent, with its 4f electrons held in the core, so their moment and levels are left out. Its PAW file is pslibrary's, regenerated with an added f projector that was set by agreement with VASP.", "Tb's filled 4f level can really lie above the anions' bands, and narrow the gap greatly.", "The gap in r²SCAN is usually too narrow, unless a real 4f level lies inside it.", "The ground state's values with spin–orbit coupling are our DFT code's without it, plus the changes that VASP finds in r²SCAN, since our DFT code can't add it with our PAW files that hold 4f electrons in the core."], "caution": "Some of these results are doubtful; see the notes after them.", "structure": {"cell": {"a": 8.478, "c": 5.363}, "sites": [["Tb", "6c", 0.0833, 0.358, 0], ["W", "2b", "1/3", "2/3", 0.458], ["B", "2a", 0, 0, 0.3368], ["O", "6c", 0.0523, 0.181, 0.3462], ["O", "6c", 0.1337, 0.619, 0.2245], ["O", "6c", 0.1977, 0.7315, 0.6653]], "relaxed_in": "r²SCAN", "starting_structure": "a calculated one from the Materials Project"}, "values": {"spontaneous_polarisation_μC_per_cm2": 49.1, "switching_barrier_upper_bound_meV_per_atom": 52.0, "polar_well_depth_upper_bound_meV_per_atom": 52.0, "ideal_switching_field_upper_bound_MV_per_cm": 23.9, "its_components_along_the_axes_μC_per_cm2": {"c": 49.1}, "quanta_between_branches_μC_per_cm2": {"c": 25.7}, "shifts_along_the_polarisation_Å": {"Tb": 0.47, "W": 0.25, "B": -0.4, "O1": -0.35, "O2": 0.26, "O3": 0.1}, "reference_band_gap_eV": 3.16, "reference_energy_above_the_crystal_meV_per_atom": 52.0, "reference_structure": {"space_group": "P6_3/m", "cell": {"a": 8.412, "c": 5.255}, "sites": [["Tb", "6h", 0.3699, 0.0901, 0.25], ["W", "2c", "1/3", "2/3", 0.25], ["B", "2a", 0, 0, 0.25], ["O", "6h", 0.0411, 0.8602, 0.25], ["O", "12i", 0.1535, 0.4996, 0.0146]]}}, "ground_state": {"method": "r²SCAN", "program": "our DFT code", "energy_above_hull_meV_per_atom": 3, "magnetic_order_without_4f_moments": "none"}, "notes_on_the_results": {"notes": ["The shifts of the crystal's sites run from the reference to the crystal, and are measured from the mean of the O atoms. The largest shift in any direction is 0.58 Å, of O.", "The path has a gap at every point that was calculated.", "The search went on to far references, which take a large shear, or a shift of over 1.2 Å for some atom or 0.56 Å as a root mean square. Their paths' values are printed only for comparison, since a real crystal may well not switch by so long a route.", "A far one, in space group P-1, lies 314 meV per atom above the crystal. Its unrelaxed path's barrier is 470 meV per atom, and it carries 10.5 μC/cm².", "A far one, in space group P6_322, lies 488 meV per atom above the crystal. Its unrelaxed path's barrier is 488 meV per atom, and it carries 49.1 μC/cm²."]}, "run_times": {"this_property": ["Our DFT code, r²SCAN relaxation, 5 runs (28 atoms): from 11 s (45 k-points, 7 steps) to 26 s (45 k-points, 8 steps) on 16 vCPUs (AMD EPYC), summing to 87 s.", "Our DFT code, r²SCAN single point, 2 runs (28 atoms): 10 s (175 k-points) and 23 s (140 k-points) on 16 vCPUs (AMD EPYC).", "Our DFT code, r²SCAN single point (28 atoms, 112 k-points): 31 s on 4 vCPUs (AMD EPYC).", "Our DFT code, r²SCAN single point with band energies, 6 runs (28 atoms): from 11 s (45 k-points, bands at 31 k-points) to 20 s (36 k-points, bands at 114 k-points) on 16 vCPUs (AMD EPYC), summing to 90 s.", "Our DFT code, r²SCAN single point with band energies, 2 runs (28 atoms, 45 k-points): 19 s (bands at 14 k-points) and 23 s (bands at 3 k-points) on 4 vCPUs (AMD EPYC).", "Our DFT code, r²SCAN single point with Berry-phase polarisation, 18 runs (28 atoms): from 12 s (45 k-points) to 37 s (96 k-points) on 4 vCPUs (AMD EPYC), summing to 7.9 min.", "Our DFT code, r²SCAN single point with Berry-phase polarisation, 10 runs (28 atoms, 96 k-points): 19 to 33 s each on 16 vCPUs, summing to 4.4 min.", "The learned potential PET-OMat, screening of polarisation-switching paths (28 atoms, 4 paths): 31 s on 4 vCPUs (AMD EPYC).", "Together these used 2.8 vCPU-hours."]}}